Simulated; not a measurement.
{"formula": "CaSnIrO6", "space_group": "P-31c", "property": "Mössbauer parameters", "of": {"nucleus": "119Sn"}, "method": {"name": "r²SCAN", "program": "dft", "known_error": "In our tests its isomer shifts missed 27 measured ones by 0.12 mm/s on average, and its splittings were typically a quarter off, and too large for tin(II)."}, "notes": ["The parameters are for atoms at rest. Velocities are for the γ ray of 23.87 keV. The splitting has the sign of eQVzz, for the excited level's tabulated quadrupole moment Q of −132 mb (Stone, IAEA, INDC(NDS)-0833, 2021).", "The hyperfine field rests on the calculated magnetic order, leaves out its orbital and dipolar parts, and isn't given as a value. At Sb in Pd₂MnSb it was 15% too large (Phys. Rev. C 13, OSTI 7362589).", "The isomer shift is against CaSnO₃ or SnO₂, from the density at the nucleus by a straight line that is fitted to the measured shifts of 27 sites. How well it ranks similar crystals hasn't been tested.", "Spin–orbit coupling is left out, which can move the gradients at and beside Sn and Ir. In our tests it moved some heavy elements' by next to nothing, and Bi's in Bi₂Se₃ by over half.", "The gradients are those of the magnetic state, whose order, uneven filling of the orbitals or slight distortion can give a site a gradient or an asymmetry that the structure's symmetry forbids.", "The remaining notes are on the crystal's structure and ground state.", "The magnetic orders were compared without spin–orbit coupling, which is strong on Ir, and can change which is lowest.", "r²SCAN can choose the wrong magnetic order, or give one to a crystal that really has none."], "caution": "The crystal's structure or ground state is in some doubt; see the notes after the results.", "structure": {"cell": {"a": 5.291, "c": 9.866}, "sites": [["Ca", "2b", 0, 0, 0], ["Sn", "2c", "1/3", "2/3", 0.25], ["Ir", "2d", "2/3", "1/3", 0.25], ["O", "12i", 0.0196, 0.3752, 0.6412]], "relaxed_in": "r²SCAN", "starting_structure": "a calculated one from the Alexandria database"}, "values": {"sites": {"Sn": {"isomer_shift_mm_per_s": 0.34, "quadrupole_splitting_mm_per_s": -0.51, "Vzz_1e21_V_per_m2": 6.17, "asymmetry": 0.04, "Vzz_axis": "along c", "contact_hyperfine_field_T": null}}}, "ground_state": {"method": "r²SCAN", "program": "dft", "energy_above_hull_meV_per_atom": 42, "magnetic_order": "antiferromagnetic", "kind_of_order_is_decided_in_this_method": false}, "notes_on_the_results": {"notes": ["At Sn the calculation gives a contact hyperfine field of size 8.9 T.", "By Löwdin's projections, Sn's valence shell holds 0.86 s and 1.44 p electrons, of which the p orbital along the axis of Vzz holds 0.45 electrons, and the two across it 0.49 each on average. These counts move charge from anions to cations, so they compare only between sites with like neighbours, and to about 0.03 electron. In our tests an imbalance of under 0.2 electron followed the gradient poorly. In a few test crystals an s electron was worth about +3.6 mm/s of shift, and a p electron −0.4.", "The remaining notes are on the crystal's structure and ground state.", "The magnetic order is undecided, since the states that were compared may fill their orbitals differently.", "Without a U, the gap in r²SCAN of a compound with moments on an open d shell can be several times too narrow."]}, "run_times": {"this_property": ["r²SCAN single point with electric field gradients (36 atoms, 90 k-points, spin-polarised): 44 s on 16 vCPUs (AMD EPYC).", "r²SCAN single point (36 atoms, 90 k-points, spin-polarised): 53 s on 16 vCPUs (AMD EPYC).", "Together these used 26 vCPU-minutes."]}}